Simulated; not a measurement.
{"formula": "GeSe", "space_group": "Pnma", "property": "the gap in a hybrid whose share of exact exchange follows the crystal's screening", "method": {"name": "a dielectric-dependent hybrid, starting from the crystal as relaxed in r²SCAN+rVV10", "program": "dft", "run_in": "DD-r²SCANH with spin–orbit coupling", "in_general": "DD-r²SCANH is r²SCAN with a share 1/ε∞ of exact exchange at every range. Elements beyond Ni bring spin–orbit coupling, except beside some lanthanides. Zero-point motion, narrowing wide gaps by up to 1 eV, is omitted. Allowing for both, over 39 solids (Riemelmoser et al., 2026, Nat. Commun. 17, 8323) its mean error was 0.1 eV for gaps under 4.5 eV and 0.4 above. HSE06 rivals it only below 2 eV. The DFT code gives the permittivity and the levels, and our own scripts find the band edges among them.", "caveats": ["This hybrid has no fitted number, but its authors chose r²SCAN as its base by agreement with measured band gaps, and this crystal may have been among those compared."]}, "values": {"band_gap_by_DD-r²SCANH_in_eV": 1.37, "excess_of_the_least_direct_gap_over_the_band_gap_by_DD-r²SCANH_in_eV": 0, "electronic_permittivity_by_r²SCAN": 12.69}, "structure": {"cell": {"a": 10.957, "b": 3.798, "c": 4.547}, "sites": [["Ge", "4c", 0.1242, 0.25, 0.1164], ["Se", "4c", 0.3518, 0.25, 0.9896]], "relaxed_in": "r²SCAN+rVV10", "starting_structure": "a measured one from the Crystallography Open Database"}, "notes_on_the_results": {"notes": ["The DFT code calculated the crystal as relaxed in r²SCAN+rVV10, with no atom moved, in the dielectric-dependent hybrid DD-r²SCANH, which here is r²SCAN with 7.9% exact exchange at every range.", "That share is the inverse of the electronic permittivity, which by perturbation theory in r²SCAN is 12.7, the mean of the principal values 12.1, 12.5 and 13.5.", "Band gap in DD-r²SCANH, with spin–orbit coupling: 1.37 eV, direct, at Γ. Without the coupling the band gap is 1.39 eV. The change that the coupling makes was found on a coarser k-mesh."]}, "run_times": {"this_calculation": ["r²SCAN DFPT permittivity and Born charges with their ground state (8 atoms, 120 k-points, 288-point k-mesh for the field's response in a reduced basis): 3.1 min on 16 vCPUs (AMD EPYC).", "r²SCAN-based global hybrid single point with band energies, 2 runs (8 atoms): 70 s (50 k-points, bands at 7 k-points) and 1.9 min (108 k-points, bands at 6 k-points) on 16 vCPUs (Intel Xeon).", "r²SCAN+SOC single point with band energies (8 atoms, 40 k-points, with a search for the band edges over many further k-points): 2.0 min on 16 vCPUs (AMD EPYC).", "r²SCAN-based global hybrid+SOC single point (8 atoms, 50 k-points): 5.9 min on 16 vCPUs (AMD EPYC).", "r²SCAN-based global hybrid+SOC single point with band energies (8 atoms, 50 k-points, bands at 1 k-point): 7.6 min on 16 vCPUs (AMD EPYC).", "Together these used 5.8 vCPU-hours."]}}